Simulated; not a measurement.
{"formula": "Sc3Co2Ni", "space_group": "P4/mmm", "property": "barrier to an atom's migration", "of": {"atom": "Sc", "mechanism": "interstitial", "path": "the easiest"}, "method": {"name": "a search for hops in the learned potential PET-OMat, which gave no path to be calculated in r²SCAN", "program": "UPET 0.3.1 and ASE 3.30", "known_error": "For self-interstitials in our tests, plain r²SCAN was within 0.06 eV of the measured barrier in four pure metals, and 0.8 eV above it in platinum."}, "notes": ["The search ran in the learned potential PET-OMat, in a supercell of 48 atoms that repeats every 8.9 Å, with the crystal's lattice held. The interstitial and its saddles were then relaxed again in a cell of 192 atoms (15.7 Å), whose energies are given.", "Within one search, any second potential only recalculates the energies, with no atom moved, and its figures aren't given here.", "The remaining notes are on the crystal's structure and ground state.", "r²SCAN can give a metal moments that are too large, or that the real one lacks, and can choose the wrong order."], "caution": "Some of these results are doubtful; see the notes after them.", "structure": {"cell": {"a": 3.153, "c": 9.383}, "sites": [["Sc", "1a", 0, 0, 0], ["Sc", "2g", 0, 0, 0.3309], ["Co", "2h", 0.5, 0.5, 0.1698], ["Ni", "1d", 0.5, 0.5, 0.5]], "relaxed_in": "r²SCAN", "starting_structure": "a calculated one from the Alexandria database"}, "values": {"barrier_eV": null}, "ground_state": {"method": "r²SCAN", "program": "dft", "energy_above_hull_meV_per_atom": 0, "magnetic_order": "ferromagnetic"}, "notes_on_the_results": {"notes": ["No barrier is given, since in the learned potential PET-OMat the extra Sc takes a site of Co and pushes that atom out, which would then move on in its place.", "The interstitial can rest in several forms. The lowest turned up only along one of the paths, and is at (0.48, 0.50, 0.18), with 2 Co at 2.66 to 2.82 Å, 1 Ni at 2.86 Å and 8 Sc at 2.87 to 3.00 Å (1 atom of Co has moved 2.9 Å). Form A, which is 0.93 eV higher, is a pair of Sc atoms 2.44 Å apart that share one Sc2 site. Form B, which is 0.96 eV higher, is at (0.31, 0.31, 0.09), with 1 Co at 2.09 Å and 4 Sc at 2.42 to 2.75 Å. Form C, which is 0.94 eV higher, is a pair of Sc atoms 2.36 Å apart that share one Sc1 site.", "Energies are counted from the interstitial's lowest form. The interstitial's lowest hops are one from form A to form A, in which the interstitial only turns in place, 2 atoms moving by 1.32 and 1.32 Å, with its saddle at 0.94 eV; one from form C to form B, in which 2 atoms move together, by 1.18 and 0.83 Å, at 0.96 eV; one from form B to form B, of 1.23 Å along a, at 1.01 eV; one from form A to form A, in which the interstitial only turns in place, 2 atoms moving by 1.55 and 1.36 Å, at 1.03 eV; one from form A to form A, in which 3 atoms move together, by 1.91, 1.29 and 1.29 Å, at 1.10 eV. Of 40 candidate hops, 27 were followed to a saddle, and 17 of those proved to be several hops in a row. The search dropped 11 of the 40 beforehand, for lying over about 5 eV halfway or for sliding to another resting place.", "As the potential relaxes them, without DFT, the hops that it followed to a saddle cross the crystal in the ab plane at 1.01 eV, which fails a check and may be far off. That figure doesn't count as a value. Every barrier, place, length and energy here, but the perfect crystal's, comes from structures that the learned potential relaxed and DFT didn't."]}, "run_times": {"this_property": ["The learned potential PET-OMat, relaxations and nudged elastic bands for an interstitial's hops, then single points of the smaller cell in MACE-MPA-0 (49 atoms, at least 27 paths, minima and saddles relaxed again with 193 atoms): 33 min on 16 vCPUs (AMD EPYC)."]}}